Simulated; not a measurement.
{"formula": "Na2U2O7", "space_group": "C2/m", "property": "effective masses", "method": {"name": "r²SCAN without spin–orbit coupling or phonons, as the bare bands' conductivity masses, averaged over each edge's carriers at 300 K", "program": "The DFT code and BoltzTraP2 26.3.1"}, "notes": ["A carrier's mass is the harmonic mean over directions.", "The distance to the next band is the least at one k-point, among the states within 0.1 eV of the edge.", "Values are capped at 50 mₑ. A heavier mass is only rough, and the interpolation's noise can make it far too light.", "In reality an actinide's 5f bands are much changed by spin–orbit coupling and by correlation, which are left out, so the figures for any edge that is made of them are only a rough guide.", "Coordinates of k are in the reciprocal axes of the conventional cell.", "The remaining notes are on the crystal's structure and ground state.", "Where empty 5f levels set the gap, that in r²SCAN can be far narrower than a hybrid functional's, and we haven't tested it against measurement.", "With spin–orbit coupling a gap in r²SCAN is usually too narrow, so it needn't be nearer the real one than the gap without."], "caution": "Some of these results are doubtful; see the notes after them.", "values": {"electron_mass_mₑ": 16, "electron_masses_by_direction_mₑ": {"along b": 8.3, "along c": 14, "normal to the bc plane": "over 50"}, "electron_density_of_states_mass_mₑ": 18, "effective_density_of_conduction_states_at_300_K_per_cm3": 1.9e+21, "conduction_bottom_at": "zone-boundary point k = (1, 0, 0)", "distance_to_the_next_conduction_band_eV": 0.0, "hole_mass_mₑ": 4.0, "hole_masses_by_direction_mₑ": {"at 9° from the normal to the bc plane": 2.6, "along b": 4.8, "at 9° from c": 6.0}, "hole_density_of_states_mass_mₑ": 4.3, "effective_density_of_valence_states_at_300_K_per_cm3": 2.2e+20, "valence_top_at": "Γ", "distance_to_the_next_valence_band_eV": 0.21}, "structure": {"cell": {"a": 12.806, "b": 7.805, "c": 6.902, "beta": 111.62}, "sites": [["Na", "2a", 0, 0, 0], ["Na", "2b", 0, 0.5, 0], ["Na", "4h", 0, 0.2455, 0.5], ["U", "4e", 0.25, 0.25, 0], ["U", "4i", 0.2593, 0, 0.5426], ["O", "4i", 0.1053, 0, 0.4488], ["O", "4i", 0.289, 0, 0.8986], ["O", "4i", 0.4148, 0, 0.6321], ["O", "8j", 0.0953, 0.2099, 0.89], ["O", "8j", 0.2431, 0.2958, 0.6811]], "relaxed_in": "r²SCAN", "starting_structure": "a calculated one from the Materials Project"}, "ground_state": {"method": "r²SCAN", "program": "dft", "energy_above_hull_meV_per_atom": 0, "magnetic_order": "none"}, "notes_on_the_results": {"notes": ["The conduction band comes within 0.02 eV of its bottom at Γ too.", "Electrons, whose edge lies at the zone-boundary point k = (1, 0, 0): 8.33 mₑ along b, 14.2 along c and over 4600 normal to the bc plane, with a harmonic mean of 15.7. Their band comes within 0.02 eV of that edge at Γ, where the gap counts as direct. Their density-of-states mass, with all bands and valleys, is 17.8 mₑ. At the edge's own wavevector, the next band lies 0.05 eV higher. Among the states within 0.1 eV of the edge, that vertical distance falls to zero.", "HSE06 puts the conduction bottom at zone-boundary point k = (1, 0, −0.5), so the electrons' masses may differ from these."], "on_the_method": {"known_error": "We have no test on bands as narrow as its electrons' and holes', whose masses depend strongly on the functional, and whose real carriers often hop as small polarons."}}, "run_times": {"this_property": ["r²SCAN single point with band energies, 5 runs (22 atoms, 30 k-points): from 15 s (bands at 54 k-points) to 36 s (bands at 320 k-points) on 16 vCPUs (AMD EPYC), summing to 2.3 min.", "r²SCAN single point with band energies (22 atoms, 30 k-points, bands at 1 k-point): 20 s on 4 vCPUs (AMD EPYC).", "BoltzTraP2, band interpolation and Boltzmann transport (22 atoms, 11 bands, 372 irreducible k-points): 7 s on 4 vCPUs (AMD EPYC).", "Together these used 39 vCPU-minutes."]}}